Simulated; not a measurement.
{"formula": "Li4P2S6", "space_group": "P-3m1", "property": "phonon spectrum", "method": {"name": "harmonic phonons by finite displacements in r²SCAN", "program": "The DFT code for the forces and phonopy 4.13 for the interpolation, with our own scripts for the force constants and sums", "known_error": "In our tests of r²SCAN on insulators without moments, the highest optical frequency at Γ, without any longitudinal shift, was typically 1.3% from the measured one (91 crystals) and the entropy at 298 K 1.2% (62), with nine in ten within about 6 and 4%, but one soft polar mode was 30% too low."}, "notes": ["The force constants are from frozen waves at 4 distinct wavevectors, on a superlattice that is at least 13 Å across.", "The LO–TO splitting is from Born charges and ε∞ found by perturbation theory with r²SCAN.", "The sums over the modes are given whether or not the crystal survives to each temperature, and leave out anharmonicity and thermal expansion.", "An instability between the calculated wavevectors could be missed, as could a weak one to a uniform strain.", "The Debye temperature is that of a Debye spectrum with the same mean frequency, and can lie far from the usual one, which rests on the sound waves.", "The dispersion's lines are in the reciprocal axes of the conventional cell, and run from Γ up to the wave that doubles the primitive cell. A point with * is interpolated, which is least sure for the lowest branches, and can make a real mode imaginary. At ζ = 0 the longitudinal modes have their shift for that direction. Only the lowest and the highest modes are listed, and … stands for the rest.", "The remaining notes are on the crystal's structure and ground state.", "The gap in r²SCAN is typically 20 to 30% too narrow, by our tests."], "caution": "The crystal's structure or ground state is in some doubt; see the notes after the results.", "values": {"has_imaginary_modes": false, "highest_frequency_cm-1": 612, "optical_frequencies_at_gamma_cm-1": [81, 81, 97, 101, 101, 103, 113, 113, 119, 119, 121, 121, 122, 122, 122, 155, 155, 160, 160, 160, 161, 168, 168, 174, 180, 180, 183, 183, 186, 186, 187, 188, 191, 197, 197, 200, 200, 201, 201, 201, 204, 215, 215, 215, 215, 216, 216, 228, 232, 232, 232, 238, 238, 242, 242, 243, 246, 246, 253, 253, 256, 256, 257, 263, 273, 273, 275, 275, 280, 280, 287, 289, 289, 290, 291, 293, 293, 317, 317, 321, 321, 340, 343, 370, 381, 383, 384, 434, 434, 446, 537, 537, 543, 566, 566, 568, 568, 574, 574, 575, 575, 609, 609, 609, 609], "frequencies_at_zone_boundary_cm-1": {"M": [52, 53, 68, 68, 75, 98, 101, 105, 107, 111, 112, 114, 116, 121, 124, 125, 126, 136, 141, 154, 155, 156, 161, 165, 169, 170, 174, 174, 178, 180, 183, 184, 188, 188, 193, 193, 195, 197, 198, 199, 199, 201, 208, 210, 210, 216, 216, 216, 221, 221, 227, 227, 228, 230, 236, 237, 240, 243, 245, 246, 248, 251, 257, 258, 262, 272, 272, 275, 276, 277, 280, 280, 283, 286, 288, 293, 294, 296, 298, 309, 312, 324, 326, 333, 337, 344, 348, 380, 381, 383, 432, 435, 436, 537, 537, 543, 567, 568, 574, 576, 576, 580, 587, 588, 593, 609, 610, 611], "A": [67, 67, 79, 79, 100, 100, 105, 112, 112, 114, 114, 116, 119, 119, 125, 125, 127, 135, 139, 143, 144, 144, 147, 149, 149, 152, 152, 174, 174, 178, 178, 184, 184, 186, 187, 192, 196, 208, 208, 208, 212, 212, 215, 215, 219, 219, 224, 225, 225, 233, 235, 235, 241, 241, 241, 242, 246, 247, 247, 249, 249, 253, 254, 254, 264, 264, 266, 266, 271, 274, 274, 279, 279, 284, 296, 296, 300, 300, 302, 302, 302, 306, 306, 310, 314, 358, 363, 376, 378, 381, 436, 451, 461, 536, 538, 543, 566, 566, 567, 567, 591, 591, 592, 592, 592, 592, 594, 594], "L": [84, 90, 91, 92, 97, 99, 106, 107, 109, 112, 113, 115, 116, 118, 118, 124, 126, 132, 134, 139, 142, 151, 151, 154, 158, 161, 164, 174, 176, 180, 183, 186, 187, 188, 189, 194, 197, 197, 202, 204, 206, 209, 212, 214, 220, 220, 224, 226, 227, 230, 230, 231, 232, 235, 236, 238, 240, 244, 248, 250, 251, 256, 263, 265, 265, 266, 267, 271, 274, 277, 277, 280, 284, 293, 294, 294, 296, 296, 296, 298, 304, 310, 310, 311, 327, 330, 340, 375, 376, 379, 440, 442, 444, 537, 537, 542, 574, 576, 578, 579, 583, 584, 586, 587, 588, 588, 593, 594]}, "dispersion_cm-1": {"(ζ, 0, 0)": {"ζ = 0": [0, 0, 0, 81, 81, 97, 101, 101, 103, 113, 113, 119, 119, 121, 121, 122, 122, 122, 155, 155, 160, 160, 161, 162, "…", 575, 605, 609, 609, 609, 609], "ζ = 1/4*": [27, 36, 57, 73, 77, 94, 99, 104, 105, 108, 114, 117, 118, 119, 121, "…", 577, 601, 601, 607, 612, 612], "ζ = 1/2": [52, 53, 68, 68, 75, 98, 101, 105, 107, 111, 112, 114, 116, 121, 124, "…", 588, 593, 609, 610, 611]}, "(ζ, ζ, 0)": {"ζ = 0": [0, 0, 0, 81, 81, 97, 101, 101, 103, 113, 113, 119, 119, 121, 121, 122, 122, 122, 155, 155, 160, 160, 161, 162, "…", 575, 605, 609, 609, 609, 609], "ζ = 1/3*": [59, 59, 60, 78, 79, 79, 107, 107, 109, 117, 117, 118, 119, 119, 121, 123, 128, 128, 149, 149, 152, 156, "…", 577, 577, 587, 588, 588, 610, 610, 610], "ζ = 1/2": [52, 53, 68, 68, 75, 98, 101, 105, 107, 111, 112, 114, 116, 121, 124, "…", 588, 593, 609, 610, 611]}, "(0, 0, ζ)": {"ζ = 0": [0, 0, 0, 81, 81, 97, 101, 101, 103, 113, 113, 119, 119, 121, 121, 122, 122, 122, 155, 155, 160, 160, 160, 161, 168, 168, "…", 568, 568, 574, 574, 575, 575, 609, 609, 609, 609], "ζ = 1/4*": [37, 37, 64, 91, 95, 97, 97, 105, 111, 112, 112, 116, 116, 120, 120, 124, 124, 129, 146, 146, 150, 152, "…", 568, 568, 580, 580, 580, 580, 604, 604, 605, 605], "ζ = 1/2": [67, 67, 79, 79, 100, 100, 105, 112, 112, 115, 115, 116, 119, 119, 125, 125, 127, 135, 139, 143, 144, 144, "…", 567, 567, 591, 591, 592, 592, 592, 592, 594, 594]}}, "density_of_states": {"bin_width_cm-1": 40, "percent_of_modes": [0, 2, 10, 9, 13, 16, 14, 11, 4, 3, 2, 1, 0, 3, 9, 2]}, "mean_frequency_cm-1": 270, "mean_frequency_by_element_cm-1": {"Li": 245, "P": 413, "S": 240}, "debye_temperature_of_the_mean_frequency_K": 518, "widest_gap_cm-1": 74, "branch_groups": [{"branches": 90, "range_cm-1": [0, 384], "kinetic_energy_percent": {"S": 52, "Li": 40}}, {"branches": 3, "range_cm-1": [432, 462], "kinetic_energy_percent": {"S": 72, "P": 24}}, {"branches": 3, "range_cm-1": [536, 543], "kinetic_energy_percent": {"P": 74, "S": 26}}, {"branches": 12, "range_cm-1": [565, 612], "kinetic_energy_percent": {"P": 63, "S": 34}}], "zero_point_energy_meV_per_atom": 50.3, "vibrational_free_energy_meV_per_atom": {"50 K": 50, "100 K": 48, "200 K": 37, "298 K": 16, "600 K": -86, "1000 K": -279}, "vibrational_entropy_J_per_K_mol_atoms": {"50 K": 1.3, "100 K": 5.9, "200 K": 16.0, "298 K": 23.9, "600 K": 39.9, "1000 K": 52.3}, "isochoric_heat_capacity_J_per_K_mol_atoms": {"50 K": 3.4, "100 K": 10.5, "200 K": 18.2, "298 K": 21.2, "600 K": 23.9, "1000 K": 24.5}, "isochoric_specific_heat_at_298_K_J_per_g_K": 0.904, "mean_on_site_force_constant_N_per_m": {"Li": 26, "P": 379, "S": 145}, "rms_displacement_along_one_axis_at_298_K_Å": {"Li": 0.16, "P": 0.086, "S": 0.103}, "rms_displacement_along_one_axis_at_0_K_Å": {"Li": 0.104, "P": 0.046, "S": 0.055}, "rms_displacement_by_axis_at_298_K_Å": {"Li": {"c": 0.155, "perpendicular to c": 0.163}, "P": {"c": 0.092, "perpendicular to c": 0.082}, "S": {"c": 0.113, "perpendicular to c": 0.097}}}, "structure": {"cell": {"a": 10.541, "c": 6.608}, "sites": [["Li", "6g", 0.3331, 0, 0], ["Li", "6h", 0.3335, 0, 0.5], ["P", "2c", 0, 0, 0.3302], ["P", "2d", "1/3", "2/3", 0.1654], ["P", "2d", "1/3", "2/3", 0.8239], ["S", "6i", 0.1082, 0.8918, 0.7412], ["S", "6i", 0.2253, 0.7747, 0.2392], ["S", "6i", 0.4416, 0.5584, 0.7534]], "relaxed_in": "r²SCAN", "starting_structure": "a calculated one from the Materials Cloud three-dimensional crystals database, as copied in the data set Massive Atomic Diversity"}, "ground_state": {"method": "r²SCAN", "program": "dft", "energy_above_hull_meV_per_atom": 0, "magnetic_order": "none"}, "notes_on_the_results": {"notes": ["The optical frequencies at Γ are without the shift of the longitudinal modes, which takes none above the highest.", "The zone's boundary is listed only where a wave doubles the cell. The softest mode there has 69% of its kinetic energy on S and 23% on P, and moves the atoms mostly along c. S moves furthest.", "The remaining notes are on the crystal's structure and ground state.", "Learned potentials relaxed some other structures of this formula and put them higher, and DFT didn't calculate them, so one may still be lower."]}, "run_times": {"this_property": ["r²SCAN single point, 101 runs: from 12 s (36 atoms, 48 k-points) to 63 s (72 atoms, 24 k-points) on 16 vCPUs, summing to 47 min.", "r²SCAN DFPT permittivity and Born charges with their ground state (36 atoms, 18 k-points, further k-points of its own for the field's response): 36 s on 16 vCPUs (AMD EPYC).", "phonopy, phonon spectrum and thermal properties from given force constants (36 atoms): 6 s on 4 vCPUs (AMD EPYC).", "phonopy, phonon density of states from given force constants (36 atoms): 4 s on 4 vCPUs (AMD EPYC).", "phonopy, phonon dispersion from given force constants (36 atoms): 2 s on 4 vCPUs (AMD EPYC).", "Together these used 13 vCPU-hours."]}}